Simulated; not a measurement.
{"formula": "BaSe", "space_group": "Fm-3m", "property": "the electronic and static permittivities, Born charges and optical vibrations at Γ", "method": {"name": "the dielectric response, starting from the crystal as relaxed in B3LYP", "program": "our DFT code", "run_in": "B3LYP", "as_run": ["Our DFT code calculated the response to a field and the vibrations at Γ by perturbation theory in B3LYP, for the relaxed crystal."], "by_quantity": ["birefringence: B3LYP, of the electrons alone, at long wavelengths; in size", "refractive index: B3LYP, of the electrons alone, at long wavelengths"], "in_general": "Perturbation theory gives the electronic permittivity and, except in most magnets, the Born charges. Where it can't take the ground state's functional, another stands in. Harmonic vibrations give the ions' part. Against measurements, r²SCAN's electronic permittivity was typically 5% off (HSE06's 2%), at worst 31% high or 66% low, and the top frequency 3%. Across 120 crystals, r²SCAN's static permittivity was typically 4% off below 20, and 21% above. Our DFT code gives the electrons' response and force constants. A repeat uses VASP. Our own scripts take slopes where runs give only forces or Berry phases, impose symmetry and sum rules, find the modes, and apply Gonze and Lee's formulas."}, "notes": ["Our DFT code calculated the response to a field and the vibrations at Γ by perturbation theory in B3LYP, for the relaxed crystal."], "structure": {"cell": {"a": 6.734}, "sites": [["Ba", "4a", 0, 0, 0], ["Se", "4b", 0.5, 0.5, 0.5]], "relaxed_in": "B3LYP", "starting_structure": "a measured one from the Crystallography Open Database"}, "values": {"electronic_permittivity": 4.5, "static_permittivity": 13.1, "refractive_index": 2.122, "birefringence": 0, "lowest_optical_vibration_at_Γ_in_cm⁻¹": 98, "highest_vibration_at_Γ_without_the_longitudinal_shift_in_cm⁻¹": 98, "highest_vibration_at_Γ_with_the_longitudinal_shift_in_cm⁻¹": 167}, "notes_on_the_results": {"notes": ["Electronic permittivity ε∞, with the ions held: 4.50. Well below the gap and above the vibrations, the mean gives a refractive index of 2.122.", "Born charges in e, as means over directions: Ba +2.53, Se −2.53.", "Static permittivity, with the ions free and the cell held: 13.1. The ions' part comes from the vibration at 98 cm⁻¹, whose kinetic energy is 63% Se and 37% Ba.", "Optical vibrations at Γ, without the longitudinal shift, in cm⁻¹: 98* (×3). Those marked * are infrared-active. With the field that a long polar wave brings, the highest frequency in any direction is 167 cm⁻¹."]}, "run_times": {"this_calculation": ["Our DFT code, B3LYP DFPT Γ-point phonons with their ground state (2 atoms, 6×6×6 k-mesh): 43 s on 16 vCPUs (Intel Xeon).", "Our DFT code, B3LYP single point (2 atoms, 4×4×4 k-mesh): 12 s on 16 vCPUs (Intel Xeon).", "Our DFT code, B3LYP DFPT permittivity and Born charges with their ground state, 2 runs (2 atoms): 16 s (4×4×4 k-mesh) and 67 s (6×6×6 k-mesh) on 16 vCPUs (Intel Xeon).", "Together these used 37 vCPU-minutes."]}}